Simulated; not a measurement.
{"formula": "TiTaMn2", "space_group": "P4/mmm", "property": "electric field gradients and quadrupole couplings", "method": {"name": "r²SCAN", "program": "dft", "known_error": "In our tests on 74 crystals, none a known magnet or with a U, 83 quadrupole couplings lay typically 10% from the measured ones, but small ones can be far off, and in four salts with nearly degenerate d orbitals Fe's Mössbauer splittings were mostly 1.6 to 3 times too large."}, "notes": ["The gradients are for atoms at rest. Vzz is the tensor's principal value of largest size. A coupling is the size of eQVzz/h, for the isotope's tabulated quadrupole moment Q (Stone, IAEA, INDC(NDS)-0833, 2021).", "Spin–orbit coupling is left out, which can move the gradients at and beside Ta. In our tests it moved some heavy elements' by next to nothing, and Bi's in Bi₂Se₃ by over half.", "The gradients are those of the magnetic state, whose order, uneven filling of the orbitals or slight distortion can give a site a gradient or an asymmetry that the structure's symmetry forbids. Where it makes a site's atoms differ, the largest is given. An NQR line leaves out the hyperfine field of that order, which would split it.", "The remaining notes are on the crystal's structure and ground state.", "r²SCAN can give a metal moments that are too large, or that the real one lacks, and can choose the wrong order."], "caution": "Some of these results are doubtful; see the notes after them.", "structure": {"cell": {"a": 3.016, "c": 6.01}, "sites": [["Ti", "1a", 0, 0, 0], ["Ta", "1b", 0, 0, 0.5], ["Mn", "2h", 0.5, 0.5, 0.2487]], "relaxed_in": "r²SCAN", "starting_structure": "a calculated one from the Open Quantum Materials Database"}, "values": {"sites": {"Ti": {"Vzz_1e21_V_per_m2": -0.34, "asymmetry": 0.0, "isotope": "49Ti", "quadrupole_coupling_size_MHz": 2.06, "highest_NQR_line_MHz": 0.441}, "Ta": {"Vzz_1e21_V_per_m2": 2.09, "asymmetry": 0.0, "isotope": "181Ta", "quadrupole_coupling_size_MHz": 160, "highest_NQR_line_MHz": 34.3}, "Mn": {"Vzz_1e21_V_per_m2": -0.08, "asymmetry": 0.0, "Vzz_axis": "along c", "isotope": "55Mn", "quadrupole_coupling_size_MHz": 0.676, "highest_NQR_line_MHz": 0.203}}}, "ground_state": {"method": "r²SCAN", "program": "dft", "energy_above_hull_meV_per_atom": 15, "magnetic_order": "ferromagnetic"}, "notes_on_the_results": {"notes": ["At Mn, a coarser mesh of k-points changes the gradient by 13%.", "By Löwdin's projections, Mn's d orbitals hold 6.00 electrons, and dxy + dx²−y² − (dxz + dyz)/2 − dz² is 0.00, with z along the axis of Vzz. These counts move charge from anions to cations, so they compare only between sites with like neighbours, and to about 0.03 electron. A positive imbalance makes Vzz more positive, but uneven p orbitals, which aren't counted, often outweigh it.", "At Ti and Ta, a coarser mesh of k-points may change the gradient by up to a quarter, or by 0.04 × 10²¹ V/m² where it is small.", "The remaining notes are on the crystal's structure and ground state.", "Another structure of this formula, one from the Materials Project in space group Fm-3m, lies 11 meV per atom below the crystal."]}, "run_times": {"this_property": ["r²SCAN single point with electric field gradients, 2 runs (4 atoms, spin-polarised): 47 s (7,056 k-points) and 83 s (17,576 k-points) on 16 vCPUs (Intel Xeon).", "r²SCAN single point (4 atoms, 3,872 k-points, spin-polarised): 2.1 min on 4 vCPUs (Intel Xeon).", "Together these used 43 vCPU-minutes."]}}